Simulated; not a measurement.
{"formula": "Cu3NbS4", "space_group": "P-43m", "property": "relaxed structure and ground state", "method": {"name": "revPBE+D3", "program": "dft", "in_general": "The crystal is relaxed with density functional theory in a plane-wave PAW code, using revPBE+D3, with spin. That is revPBE, a GGA functional, with the D3(BJ) correction for dispersion forces. DFT starts from a learned potential's guess (PET-MAD or PET-OMat) where that lies near the starting structure, and from the starting structure too where the guess goes far. A few collinear magnetic orders are tried wherever a moment survives, and the relaxation keeps the starting symmetry unless such an order lowers it. All this is at 0 K, for perfectly ordered crystals, without zero-point energy, spin–orbit coupling or a Hubbard U."}, "values": {"volume_Å3_per_atom": 19.15, "density_g_per_cm3": 4.46, "formation_energy_eV_per_atom": -0.467, "band_gap_eV": 1.65, "least_direct_gap_eV": 2.04, "magnetic_order": "none"}, "structure": {"cell": {"a": 5.351}, "sites": [["Cu", "3c", 0, 0.5, 0.5], ["Nb", "1b", 0.5, 0.5, 0.5], ["S", "4e", 0.2487, 0.2487, 0.2487]], "relaxed_in": "revPBE+D3", "starting_structure": "a measured one from the Crystallography Open Database", "before_relaxation": {"space_group": "P-43m", "cell": {"a": 5.5}, "sites": [["Cu", "3c", 0, 0.5, 0.5], ["Nb", "1b", 0.5, 0.5, 0.5], ["S", "4e", 0.2574, 0.2574, 0.2574]]}}, "measured": ["Measured at 294 K: a = 5.500 Å (Kars et al., Acta Crystallographica E, 2005; COD 2206580). The relaxed volume is 7.9% smaller. In the measured cell, the relaxed fractional coordinates put every atom within 0.09 Å of its measured place."], "notes_on_the_results": {"notes": ["Relaxed Cu₃NbS₄: space group P-43m, 8 atoms in the primitive cell, 19.15 Å³ per atom, 4.46 g/cm³", "Neighbours: Cu has 4 S at 2.32 Å and 2 Nb at 2.68 Å [CuS₄ tetrahedron]. Nb has 4 S at 2.33 Å and 6 Cu at 2.68 Å [NbS₄ tetrahedron]. S has 3 Cu at 2.32 Å and 1 Nb at 2.33 Å. The shortest Cu–Cu distance is 3.78 Å.", "Formation energy: −0.467 eV per atom, from fcc Cu (space group Fm-3m), bcc Nb (space group Im-3m) and orthorhombic S₈ (space group Fddd).", "Magnetism: no moments survive from a start with parallel spins.", "Band gap (revPBE+D3): 1.65 eV, indirect, from R to X. The least direct gap is 2.04 eV, at X."]}, "run_times": {"this_calculation": ["revPBE+D3 single point, 2 runs (8 atoms): 5 s (256 k-points) and 10 s (54 k-points, spin-polarised) on 4 vCPUs (AMD EPYC).", "revPBE+D3 relaxation (8 atoms, 54 k-points, 5 steps): 6 s on 4 vCPUs (AMD EPYC).", "revPBE+D3 single point with band energies, 3 runs (8 atoms, 54 k-points): from 5 s (bands at 21 k-points) to 7 s (bands at 36 k-points) on 4 vCPUs (AMD EPYC), summing to 17 s.", "s-dftd3, D3 dispersion energies at several volumes (8 atoms): 1 s on 4 vCPUs (Intel Xeon).", "Together these used 2.6 vCPU-minutes."]}}